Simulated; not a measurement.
{"formula": "Gd3MgO", "space_group": "Pm-3m", "property": "relaxed structure and formation energy", "method": {"name": "r²SCAN", "program": "dft", "known_error": "On compounds other than oxides and halides in our tests, it missed measured formation enthalpies by 0.06 eV per atom and volumes by 1.6% on average. Its competing phases and elements may have used any of our builds. Put on one zero, their energies agreed within 0.13 meV per atom in nine of ten, but about one magnetic run in fifty ended in another state."}, "notes": ["The hull is built from a list of measured and predicted phases of these elements, in the same method. Most of those were relaxed by a learned potential and then loosely by DFT, which in a few left the potential's cell as it was.", "The states at the Fermi level are averaged over about 0.1 eV.", "The formation energy is relative to ferromagnetic hcp Gd, hcp Mg and O₂ molecules.", "Our list of phases has no other structure of this formula, so none was compared.", "r²SCAN can choose the wrong magnetic order in a metal."], "structure": {"cell": {"a": 4.886}, "sites": [["Gd", "3c", 0, 0.5, 0.5], ["Mg", "1a", 0, 0, 0], ["O", "1b", 0.5, 0.5, 0.5]], "relaxed_in": "r²SCAN", "before_relaxation": {"source": "a calculated one from the Alexandria database", "space_group": "Pm-3m", "cell": {"a": 4.899}, "sites": [["Gd", "3c", 0, 0.5, 0.5], ["Mg", "1a", 0, 0, 0], ["O", "1b", 0.5, 0.5, 0.5]]}}, "values": {"formation_energy_eV_per_atom": -1.255, "energy_above_hull_meV_per_atom": 24, "cohesive_energy_eV_per_atom": 4.58, "band_gap_eV": 0.0, "states_at_fermi_level_per_eV_per_atom": 0.65, "unenhanced_sommerfeld_coefficient_mJ_per_K2_per_mol_of_atoms": 1.54, "density_g_per_cm3": 7.29, "volume_Å3_per_atom": 23.33, "magnetic_order": "antiferromagnetic", "net_moment_μB_per_formula_unit": 0.0, "dimensions_of_bonding": 3, "is_polar": false, "nearest_neighbours_Å": {"Gd–O": 2.44, "Gd–Mg": 3.46}, "neighbours": {"Gd": "2 O at 2.44 Å (180° apart), 8 Gd at 3.46 Å and 4 Mg at 3.46 Å", "Mg": "12 Gd at 3.46 Å [cuboctahedron]", "O": "6 Gd at 2.44 Å [OGd₆ octahedron]"}, "lowest_mixture_of_other_formulas": [{"formula": "GdMg", "space_group": "P4/mmm", "share_of_atoms": 0.4, "formation_energy_eV_per_atom": -0.096, "structure_is_from": "the Materials Project"}, {"formula": "Gd2O3", "space_group": "Ia-3", "share_of_atoms": 0.333, "formation_energy_eV_per_atom": -3.722, "structure_is_from": "the Materials Project"}, {"formula": "Gd", "share_of_atoms": 0.267}], "energy_above_that_mixture_meV_per_atom": 24}, "notes_on_the_results": {"notes": ["A learned potential took the first steps in at least one of the crystal's relaxations, and DFT finished the one that gave this structure. The crystal may be unstable against a distortion of lower symmetry.", "The relaxed crystal is itself among the listed phases, one from Alexandria.", "In its magnetic order, a distortion strains the crystal by up to 0.3% and shifts atoms by up to 0.04 Å, which is averaged out in the structure that is given. Before that averaging, Gd has 2 O at 2.44 and 2.45 Å.", "The search for the ground state also went on from the structure and moments of another calculation of this crystal, which had ended lower than its usual starts, and whose times aren't counted here. That calculation began from its own structure, in space group Pnma, which may have been a measured one."]}, "run_times": {"relaxation_and_ground_state": ["The learned potential PET-OMat, first guess at the structure, which DFT may not use (5 atoms): 10 s on 4 vCPUs (Intel Xeon).", "r²SCAN single point, 13 runs (spin-polarised): from 8 s (5 atoms, 5×5×5 k-mesh) to 6.2 min (20 atoms, 192 k-points) on 4 vCPUs, summing to 11 min.", "r²SCAN single point (10 atoms, 432 k-points, spin-polarised): 22 s on 16 vCPUs (AMD EPYC).", "r²SCAN relaxation, 2 runs (spin-polarised): 16 s (5 atoms, 500 k-points, 4 steps) and 2.2 min (20 atoms, 96 k-points, 2 steps) on 4 vCPUs.", "r²SCAN relaxation, 2 runs (192 k-points, spin-polarised): 21 s (10 atoms, 5 steps) and 3.5 min (20 atoms, 4 steps) on 16 vCPUs.", "r²SCAN relaxation (20 atoms, 96 k-points, spin-polarised, 5 steps): 40 min on 4 vCPUs (Intel Xeon).", "r²SCAN single point with band energies (20 atoms, 192 k-points, bands at 107 k-points, spin-polarised): 2.6 min on 16 vCPUs (Intel Xeon).", "Together these used 5.4 vCPU-hours."]}}